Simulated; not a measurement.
{"formula": "Cu2MgSiSeS3", "space_group": "Cm", "property": "Seebeck coefficient against doping and temperature", "of": {"carriers": "electrons"}, "method": {"name": "Boltzmann equation at a constant relaxation time, on HSE06's bands with spin–orbit coupling, as our own script fitted them to its levels and r²SCAN's", "program": "The DFT code and BoltzTraP2 26.3.1"}, "notes": ["BoltzTraP2 interpolated the bands from 487 k-points that symmetry leaves distinct, and misses further points near the edges by about 1 meV.", "Each mass is that of one parabolic band with as many electrons and the same conductivity or Seebeck coefficient.", "The values without an axis are for grains of all orientations side by side. In so low a symmetry the axes are the conductivity's principal ones, which are found anew at each doping and temperature.", "While one sign of carrier conducts, the coefficient depends on how the relaxation time changes with energy, and not on its length. The second set of values has scattering in proportion to the density of states, which in doped crystals missed measurements by more, nearly always falling short, and sometimes had the wrong sign.", "Doping only moves the Fermi level in the static crystal's bands, which is crude at 10²¹ per cm³. Phonon drag and polarons are left out, and whether the crystal can be so doped or so heated isn't calculated.", "The remaining notes are on the crystal's structure and ground state.", "r²SCAN puts Cu's and Ag's filled d levels too high, so such a compound's gap is typically 0.6 to 1.1 eV too narrow, and can close."], "caution": "Some of these results are doubtful; see the notes after them.", "values": {"net_doping_per_cm3": [1e+18, 1e+19, 1e+20, 1e+21], "seebeck_coefficient_microvolt_per_K": {"300 K": [-319, -141, -41, null], "600 K": [-414, -225, -97, null], "900 K": [-495, -304, -165, -122]}, "seebeck_coefficient_with_scattering_by_density_of_states_microvolt_per_K": {"300 K": [-267, -98, -9, null], "600 K": [-354, -166, -22, null], "900 K": [-409, -215, -50, 34]}, "seebeck_coefficient_by_axis_microvolt_per_K": {"best conducting": {"300 K": [-322, -144, -48, null], "600 K": [-422, -233, -103, null], "900 K": [-504, -313, -170, -124]}, "second": {"300 K": [-317, -140, -39, null], "600 K": [-412, -223, -93, null], "900 K": [-490, -299, -158, -114]}, "third": {"300 K": [-317, -137, -34, null], "600 K": [-407, -217, -91, null], "900 K": [-487, -296, -165, -127]}}, "conductivity_over_relaxation_time_1e18_per_ohm_m_s": {"300 K": [0.1, 1.0, 7.9, null], "600 K": [0.096, 0.93, 7.5, null], "900 K": [0.083, 0.81, 6.7, 41]}, "conductivity_over_relaxation_time_by_axis_1e18_per_ohm_m_s": {"best conducting": {"300 K": [0.12, 1.1, 10, null], "600 K": [0.11, 1.1, 9.7, null], "900 K": [0.1, 0.99, 8.6, 53]}, "second": {"300 K": [0.1, 0.97, 7.4, null], "600 K": [0.091, 0.89, 7.0, null], "900 K": [0.078, 0.76, 6.2, 36]}, "third": {"300 K": [0.096, 0.91, 6.2, null], "600 K": [0.084, 0.81, 5.9, null], "900 K": [0.071, 0.68, 5.3, 35]}}, "fermi_level_above_the_conduction_band_bottom_eV": {"300 K": [-0.03, 0.05, 0.26, null], "600 K": [-0.12, 0.02, 0.24, null], "900 K": [-0.24, -0.05, 0.19, 0.49]}, "conductivity_mass_in_electron_masses": {"300 K": [0.27, 0.28, 0.36, null], "600 K": [0.29, 0.3, 0.38, null], "900 K": [0.34, 0.35, 0.42, 0.68]}, "seebeck_mass_in_electron_masses": {"300 K": [0.26, 0.26, 0.3, null], "600 K": [0.27, 0.28, 0.37, null], "900 K": [0.34, 0.35, 0.51, 1.5]}, "highest_power_factor_over_relaxation_time_1e10_W_per_m_K2_s": {"300 K": 10, "600 K": 33, "900 K": 62}, "doping_at_that_power_factor_per_cm3": {"300 K": 6e+20, "600 K": 8e+20, "900 K": 1e+21}, "seebeck_coefficient_at_that_power_factor_microvolt_per_K": {"300 K": -55, "600 K": -96, "900 K": -122}, "with_a_coefficient_of_at_least_100_microvolt_per_K": {"highest_power_factor_over_relaxation_time_1e10_W_per_m_K2_s": {"300 K": 2.0, "600 K": 27}, "doping_at_that_power_factor_per_cm3": {"300 K": 1e+19, "600 K": 5e+20}, "seebeck_coefficient_at_that_power_factor_microvolt_per_K": {"300 K": -133, "600 K": -100}}, "gap_of_these_bands_eV": 2.68}, "structure": {"cell": {"a": 7.73, "b": 7.718, "c": 6.441, "beta": 126.28}, "sites": [["Cu", "4b", 0, 0.236, 0], ["Mg", "2a", 0.4921, 0, 0.4727], ["Si", "2a", 0.9837, 0, 0.4826], ["Se", "2a", 0.3494, 0, 0.746], ["S", "2a", 0.8867, 0, 0.7336], ["S", "4b", 0.3639, 0.2769, 0.234]], "relaxed_in": "r²SCAN", "starting_structure": "a calculated one from the Open Quantum Materials Database"}, "ground_state": {"method": "r²SCAN", "program": "dft", "energy_above_hull_meV_per_atom": 15, "magnetic_order": "none"}, "notes_on_the_results": {"notes": ["The bands are r²SCAN's, corrected by a fit to HSE06's own levels at 53 k-points. Near the edges the fit misses a point that is left out of it by about 5 meV, on average.", "The bands have a gap of 2.68 eV, against a gap of 1.88 eV in r²SCAN with spin–orbit coupling.", "Within 0.3 eV of their bottom, the conduction bands have minima at Γ (one valley). Near the valence band's top the fit misses one of HSE06's own levels by 29 meV.", "A null Seebeck coefficient at one doping is where the Fermi level would lie over 0.5 eV beyond the gap, which wasn't calculated.", "The highest power factor is sought among the dopings of 10¹⁷ to 10²¹ per cm³ that give the coefficient the carriers' own sign, and leave the Fermi level within 0.5 eV of the gap. At 300, 600 and 900 K it is still rising at one of those limits. At 300 and 600 K its coefficient is under 100 μV/K in size, so the carriers' own conduction of heat would leave a poor thermoelectric."], "on_the_method": {"known_error": "In our only tests with gaps over 1 eV in r²SCAN, on three oxides and TiCoSb, whose gaps reach 2.2 eV, it fell short of all 14 measured coefficients, typically by a third."}}, "run_times": {"this_property": ["r²SCAN+SOC single point with band energies, 7 runs (8 atoms, 60 k-points): from 11 s (bands at 10 k-points) to 50 s (bands at 142 k-points) on 16 vCPUs (AMD EPYC), summing to 3.1 min.", "Gaussian-process model of a hybrid's correction to the bands, 3 runs: 3 to 6 s each on 4 vCPUs (Intel Xeon), summing to 12 s.", "HSE06+SOC single point with band energies, 2 runs (8 atoms, 3×3×3 k-mesh, light settings): 2.0 min (bands at 19 k-points) and 3.0 min (bands at 24 k-points) on 16 vCPUs (AMD EPYC).", "BoltzTraP2, band interpolation and Boltzmann transport (8 atoms, 14 bands, 487 irreducible k-points): 8 s on 4 vCPUs (Intel Xeon).", "BoltzTraP2, band interpolation and search for valleys (8 atoms, 14 bands, 487 irreducible k-points): 5 s on 4 vCPUs (Intel Xeon).", "Together these used 2.2 vCPU-hours."]}}